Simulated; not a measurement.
{"formula": "LiCa2C3H", "space_group": "P4/mbm", "property": "surface energy and band edges", "of": {"face": "(1 1 0)", "termination": "half a plane of Li2H2, with Ca at 0.66 Å beneath it as cut"}, "method": {"name": "r²SCAN on a slab, with HSE06 for the band edges that are marked so", "program": "dft", "known_error": "In our tests on ten faces, ionisation energies were on average 0.4 eV off in HSE06 and 0.8 in r²SCAN, and up to 1.1 and 1.7 too low (MgO), and seven faces' affinities 0.3 and 0.4 eV off on average, and up to 0.9 and 1.2; the surface energy is untested."}, "notes": ["The band edges are the crystal's own, and leave out the face's states in the gap.", "The cut leaves half of one plane on each side, and a face that ends in a whole plane can have very different values.", "The slab is bare and stoichiometric. A learned potential (PET-OMat) chose its cut and starting positions, from which r²SCAN relaxed it, with its middle held. A reconstruction may have been missed.", "The remaining notes are on the crystal's structure and ground state.", "The gap in r²SCAN is typically 20 to 30% too narrow, by our tests."], "caution": "Some of these results are doubtful; see the notes after them.", "structure": {"cell": {"a": 6.792, "c": 3.75}, "sites": [["Li", "2a", 0, 0, 0], ["Ca", "4h", 0.1815, 0.6815, 0.5], ["C", "2d", 0, 0.5, 0], ["C", "4g", 0.3624, 0.8624, 0], ["H", "2b", 0, 0, 0.5]], "relaxed_in": "r²SCAN", "starting_structure": "a measured one from the Crystallography Open Database", "slab": {"atoms": 70, "thickness_A": 24.0, "surface_cell": {"a": 3.75, "b": 9.6, "gamma": 90.0}}}, "values": {"surface_energy_J_per_m2": 1.23, "ionisation_energy_eV": 1.87, "electron_affinity_eV": 0.3, "ionisation_energy_hse06_eV": 2.02, "electron_affinity_hse06_eV": 0.02, "gap_at_face_eV": 0.62, "empty_surface_states_below_conduction_bottom_eV": 0.95, "tensile_surface_stress_averaged_over_directions_N_per_m": 0.3, "outer_atoms_move_out_from_slab_middle_A": {"Li": 0.16, "H": 0.23}}, "ground_state": {"method": "r²SCAN", "program": "dft", "energy_above_hull_meV_per_atom": 0, "magnetic_order": "none"}, "notes_on_the_results": {"notes": ["The lowest of the face's empty states lies only 1.25 eV under the vacuum level, and so may reach well outside the face.", "The cut breaks 11.1 Ca–C (2.56 Å) and 11.1 Ca–H (2.49 Å) bonds per nm², besides 11.1 Li–C (2.63 Å) contacts, for the two new faces together.", "Another cut of this face gives 1.34 J/m², as the mean of its two sides."]}, "run_times": {"this_property": ["The learned potential PET-OMat, first guess at the structure, which DFT may not use (14 atoms): 10 s on 4 vCPUs (AMD EPYC).", "The learned potential PET-OMat, screening and relaxations of candidate slabs, 4 runs (at most 128 atoms): from 1.7 min (1 face) to 8.7 min (11 faces) on 16 vCPUs (AMD EPYC), summing to 17 min.", "r²SCAN single point, 14 runs: from 13 s (70 atoms, 4 k-points, cell with vacuum) to 2.5 min (98 atoms, 48 k-points, cell with vacuum) on 16 vCPUs, summing to 11 min.", "r²SCAN single point, 8 runs: from 7 s (14 atoms, 60 k-points) to 46 s (42 atoms, 10 k-points, cell with vacuum) on 4 vCPUs (AMD EPYC), summing to 2.9 min.", "r²SCAN relaxation in a fixed cell, 9 runs (cell with vacuum): from 11 s (28 atoms, 15 k-points, 11 steps) to 85 s (70 atoms, 6 k-points, 8 steps) on 16 vCPUs, summing to 6.3 min.", "r²SCAN single point with band energies, 4 runs (cell with vacuum): from 25 s (42 atoms, 18 k-points, bands at 26 k-points) to 96 s (70 atoms, 90 k-points, bands at 21 k-points) on 16 vCPUs (AMD EPYC), summing to 4.4 min.", "r²SCAN single point with band energies, 2 runs (14 atoms, 54 k-points, bands at 1 k-point): 5 to 7 s each on 4 vCPUs (AMD EPYC).", "HSE06 single point with band energies (14 atoms, 54 k-points, bands at 4 k-points): 9 s on 16 vCPUs (AMD EPYC).", "HSE06 single point, 4 runs (cell with vacuum): from 29 s (28 atoms, 8 k-points) to 78 s (42 atoms, 18 k-points) on 16 vCPUs, summing to 3.6 min.", "Together these used 11 vCPU-hours.", "These runs were for 5 cuts of its faces together."]}}